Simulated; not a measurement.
{"step": "Al(N(CH3)2)3* → Al(N(CH3)2)2* + N(CH3)2*", "covered_by": "tmm*, 3 in the cell, or 1.9 a nm²", "abbreviations": {"tmm": "trimethylenemethane, C4H6"}, "face": "RuAl(100)", "about": "Part of a network of reactions for the thermal atomic layer deposition of RuAl on itself. The slab was cut from the crystal at rev-vdW-DF2's lattice (a = 2.993 Å), and is 8.8 Å thick, with its lowest 57% of atoms held and Al outermost. In rev-vdW-DF2 it had the lowest surface energy of 8 endings of 5 low-index faces that aren't polar, each in its smallest cell, at chemical potentials midway between those of the film's equilibria with its two neighbouring solids. In rev-vdW-DF2's tests of this slab with Cl, CO and an adatom, a finer k-mesh than the energies' moved an energy of adsorption by up to 0.02 eV (0.9%), a wider cell (where the site was the same) by 0.02 eV (0.9%), and more held layers by 0.02 eV (1.2%), where the percentages are of those energies' mean size.", "method": "Plane-wave PAW DFT in our DFT code. rev-vdW-DF2 made the structures and vibrations, from starts that learned potentials proposed, and r²SCAN+rVV10, optB88-vdW and RPBE are single points on those structures. optB88-vdW is close kin to rev-vdW-DF2, so their agreement shows little. RPBE has no dispersion, so it binds large fragments too weakly, to the slab and to each other. A star marks what is adsorbed. Energies are electronic, with no zero-point energy unless they say so. PET-MAD ran with D3 dispersion. The slab is Al72Ru54, with its lowest 72 atoms held, in a cell of 1.61 nm² by 27.5 Å, with a dipole correction. Its k-mesh is 2×2 shifted for structures and 3×3 for energies, which are extrapolated from a Gaussian smearing of 0.2 eV. Each energy had a search for lower electronic states. rev-vdW-DF2's also tested for a magnet, and the other methods have spin only where it found one. In a bond or a structure the slab's atoms are marked (s) and the layer's (l), and z is from the slab's highest atom under the layer alone. Atoms count as bonded within 1.22 times the sum of their covalent radii plus 0.1 Å, and hollows of different stacking aren't told apart. Wavenumbers are with the slab held still, so by the reduced mass the stretch of a bond to one of its atoms is too low, by up to about half where that atom is much the lighter. The layer is held still too, so the stretch of a heavy atom's bond to one of its light atoms can be several times too low. The layer's copies are spectators, and whatever the equation names is added to them. Every structure has that same count, which stay whole on the slab but are arranged anew, and its energy is taken against the layer alone, as its own search arranged it, which needn't be the lowest way. What is added can squeeze the spectators into the rest of a small cell, which can cost more than on a wide face at this coverage. Only a metal atom that is added, bare or in a complex, may bond to spectators, and not if one of its ligands is their like. Any other bond to one counts as another species, and so as another step. Whether such a layer would form, or last at a process's temperature, isn't tested here. Each reactant and product is at its lowest found, in a cell of its own with the whole layer. But Al(N(CH3)2)3* was sought by landing the free molecule, so a lower form may lie behind a barrier. A path may pass through such a form, and the values still count from the given one.", "the_layer_alone_in_rev-vdW-DF2": {"copies_by_their_bonds": {"C to 1 Al (×3)": 3}}, "search": "The learned potential PET-MAD began 18 scans and 40 guesses with the bonds half made, tried tops in 64 further arrangements of the spectators, and refined the lowest. DFT tried 2 of its lowest paths, and a lower one may exist. Moves between sites, of the spectators too, are taken to be faster than the step.", "known_errors": ["Against 15 barriers of small molecules on Ru, Rh, Ir and NiAl, derived from measurements (three are those of functionals that match molecular beams, one of them RPBE), the mean absolute error was 0.41 eV (46% of the mean size) in rev-vdW-DF2, 0.50 (55%) in r²SCAN+rVV10, 0.35 (39%) in optB88-vdW and 0.16 (18%) in RPBE. On average rev-vdW-DF2 put the 7 from the gas 0.56 eV (77%) too low, the 5 splittings on the surface 0.29 eV (31%) too low and the 3 recombinations 0.28 eV (22%) too high. In rev-vdW-DF2, 29 differences between them of over 0.2 eV (0.87 on average) were 58% off, and 86% had the right sign. So rev-vdW-DF2 missed our pass mark (0.2 eV and 25%, with differences under 50% off and 85% right in sign). RPBE met it. Trends between faces are barely tested. No measured case had a halogen, a precursor or a large ligand, or was on Mo or a silicide.", "In all 26 whole reactions that were checked against tabulated enthalpies (of metal halides, carbonyls and RuO₄), all four methods put the way from the gaseous precursor to the film too far uphill, by a mean 1.6 to 1.9 eV a molecule (47% to 57% of the mean size). Their spread doesn't show this error, and how it's shared among the steps is unknown.", "That check is of clean faces. Among spectators only two values were checked, water's binding among O on Ru and CO's barrier to burning among O on Rh (with 0.44 of a layer, against the measured 0.5), and the mean absolute error was 0.18 eV (20% of the mean size) in rev-vdW-DF2, 0.33 (37%) in r²SCAN+rVV10, 0.18 (21%) in optB88-vdW and 0.27 (30%) in RPBE. These are too few for a pass.", "A lower arrangement may exist. A fragment that is no step's reactant has seldom had such a start.", "Of 161 random states and tops on covered faces, a search twice as long from another seed found one lower by over 0.1 eV for 29 (18%), by 1.12 eV at most, and only a higher one for 25. It found one for 1 of the 2 that had none.", "In 14 random cases with no spin in the narrower cells, VASP's r²SCAN+rVV10 gave the saddles' heights over their two ends within 0.008 eV of this program's on average (1.0% of their mean size), and 0.04 eV at worst."], "outcome": "The top is a saddle that was converged on DFT's forces, with a negative curvature along its mode. DFT relaxations from its two sides gave the structures before and after it. Those could stop at 0.05 eV/Å, so either may be a shelf and no true minimum.", "top_above_the_reactants_eV": {"covered": {"rev-vdW-DF2": 0.7, "r²SCAN+rVV10": 0.82, "optB88-vdW": 0.69, "RPBE": 0.62, "range": "0.20 eV, 28% of their mean size (0.13 eV without RPBE)"}, "clean": {"rev-vdW-DF2": 0.8, "r²SCAN+rVV10": 0.93, "optB88-vdW": 0.78, "RPBE": 0.64}}, "top_above_the_free_molecule_eV": {"covered": {"rev-vdW-DF2": -1.6, "r²SCAN+rVV10": -1.74, "optB88-vdW": -1.76, "RPBE": 0.87, "range": "2.63 eV, 176% of their mean size (0.16 eV without RPBE)", "signs": "differ, but only by RPBE's"}, "clean": {"rev-vdW-DF2": -2.16, "r²SCAN+rVV10": -2.19, "optB88-vdW": -2.27, "RPBE": -0.51}}, "rise_of_the_top_from_the_clean_face_eV": {"rev-vdW-DF2": 0.56, "r²SCAN+rVV10": 0.45, "optB88-vdW": 0.51, "RPBE": 1.38, "range": "0.93 eV, 128% of their mean size (0.11 eV without RPBE)", "signs": "agree"}, "entrance": "PET-MAD pressed the molecule through the layer onto the slab and lifted it off in several ways, and DFT relaxed only the highest point of the lowest one or two, with the height of its centre held and springs that keep its bonds from stretching far, which can raise it. A point whose layer then moved by over 0.8 Å is passed over, so the easiest way in may be lower. It lay 4.5 Å from the slab, and at -0.30 eV against the free molecule in rev-vdW-DF2. So no clear barrier over the gas was seen, but the potential may hide one further in.", "rates": {"about": "By transition-state theory, at kT/h over the highest in free energy of the top and the two sides, with no tunnelling, diffusion or count of equivalent paths. Where two fragments meet, a constant is per site, and is to be multiplied by both coverages. The adsorbate's atoms vibrate harmonically on a rigid slab, with imaginary modes and those under 50 cm⁻¹ raised to that, which understates the entropy of what is loosely bound. They leave out the layer's own vibrations and the entropy of its arrangements. The products apart have no energy here, so no rise to them is counted.", "°C": [200, 300, 400], "forward": {"rev-vdW-DF2_zero_point_change_to_the_top_eV": -0.04, "rev-vdW-DF2_prefactor_over_the_top_at_300_°C_per_s": "4.8e+12", "log10_rate_constant_per_s": {"rev-vdW-DF2": [5.6, 6.9, 7.8], "r²SCAN+rVV10": [4.4, 5.9, 6.9], "optB88-vdW": [5.8, 7.0, 7.9], "RPBE": [6.5, 7.6, 8.4], "range": [2.1, 1.7, 1.5], "range_without_RPBE": [1.4, 1.1, 1.0]}}, "from_the_gas": {"about": "Of an ideal gas that is trapped at every collision, and then either leaves or takes this step, on 15 sites a nm². It assumes a free way to where the path begins, which may be a ready hole in the layer, so the real chance may be orders of magnitude lower.", "collisions_per_site_and_s_at_10_Pa": [6400.0, 5800.0, 5400.0], "log10_chance_per_collision_if_the_way_in_is_free": {"rev-vdW-DF2": [0.0, 0.0, 0.0], "r²SCAN+rVV10": [0.0, 0.0, 0.0], "optB88-vdW": [0.0, 0.0, 0.0], "RPBE": [-18.3, -16.5, -15.2], "range": [18.3, 16.5, 15.2], "range_without_RPBE": [0.0, 0.0, 0.0]}}}, "in_rev-vdW-DF2": {"apart": {"Al(N(CH3)2)3*": "Al to 4 Al and 1 Ru; N to 1 Al (×2)"}, "along_the_path": {"before": {"eV_against_the_top_on_the_structures_mesh": -0.62, "parting_Al1–N15_Å": 2.01, "bonded": "Al to 3 Al and 1 Ru; N to 1 Al (×2)"}, "top": {"eV_against_the_top_on_the_structures_mesh": 0.0, "parting_Al1–N15_Å": 2.94, "bonded": "Al to 4 Al and 1 Ru; N to 1 Al (×2)"}, "after": {"eV_against_the_top_on_the_structures_mesh": -0.21, "parting_Al1–N15_Å": 3.5, "bonded": "Al to 4 Al and 1 Ru; N to 2 Al; N to 1 Al"}}, "at_the_top": {"bonds_to_the_slab_Å": {"Al1–Ru(s)": [2.46], "Al1–Al(s)": [2.69, 2.73, 2.98, 3.06], "N15–Al(s)": [1.97], "N24–Al(s)": [2.06]}, "own_bonds_Å": {"Al1–N6": 1.82, "C2–N6": 1.44, "N6–C7": 1.45, "C11–N15": 1.46, "N15–C16": 1.46, "Al1–N24": 1.97, "C20–N24": 1.47, "N24–C25": 1.48}, "bader_charge_e": -0.45, "bader_charges_e": {"Al1": 2.06, "C2": 0.34, "N6": -1.38, "C7": 0.36, "C11": 0.32, "N15": -1.37, "C16": 0.34, "C20": 0.3, "N24": -1.48, "C25": 0.3}, "work_function_eV": {"the_layer_alone": 3.78, "with_it": 3.47}, "wavenumbers_cm-1": "141i 87 95 110 119 146 153 177 180 189 217 221 241 246 249 258 270 285 292 294 300 308 333 365 386 391 451 487 522 620 899 914 983 1024 1026 1060 1063 1073 1082 1094 1098 1122 1126 1134 1169 1198 1210 1251 1371 1378 1391 1396 1402 1406 1408 1416 1421 1422 1429 1431 1439 1447 1453 1458 1463 1469 2820 2825 2843 2849 2860 2865 2873 2915 2916 2927 2930 2940 2943 2977 2993 3016 3019 3038", "to_the_nearest_spectators_Å": ["H28–H(l) 1.86", "H23–H(l) 2.73", "Al1–H(l) 2.86"], "structure_Å": "Al1 0.00 0.00 1.61; C2 0.90 -2.20 3.20; H3 1.25 -2.47 2.19; H4 1.78 -2.23 3.87; H5 0.20 -2.99 3.54; N6 0.29 -0.89 3.17; C7 -0.07 -0.48 4.51; H8 -0.70 -1.23 5.02; H9 -0.63 0.47 4.51; H10 0.83 -0.34 5.16; C11 -2.37 -2.21 2.47; H12 -3.26 -2.85 2.67; H13 -1.89 -2.00 3.44; H14 -1.66 -2.80 1.87; N15 -2.76 -0.99 1.77; C16 -3.51 -0.17 2.72; H17 -4.27 -0.77 3.25; H18 -4.04 0.66 2.21; H19 -2.86 0.26 3.50; C20 -1.38 2.46 2.60; H21 -2.23 2.09 2.02; H22 -1.53 2.20 3.66; H23 -1.38 3.57 2.53; N24 -0.12 1.91 2.08; C25 0.97 2.32 2.99; H26 0.99 1.73 3.92; H27 1.94 2.21 2.49; H28 0.84 3.38 3.28; Ru(s) 0.17 -0.13 -0.84; Al(s) 0.18 2.20 0.07; Al(s) 2.54 -0.12 0.07; Al(s) -2.20 -0.32 0.01; Al(s) 0.20 -2.44 -0.23; H(l) 2.30 4.28 2.58; H(l) -3.50 5.28 2.32; H(l) 2.60 -0.38 2.73"}}, "notes": ["In RPBE the reactant lies above the free molecule at this structure, so barriers and rates from that state mean little there."], "run_times": ["a search for a fragment's layers with the learned potential PET-MAD (226 atoms): 5,346 s on 16 vCPUs (AMD EPYC).", "anneals by molecular dynamics, and relaxations with a learned potential, and not DFT (156 atoms): 109 s on one shared H100.", "relaxations with a learned potential, and not DFT (156 atoms): 2 s on one shared H100.", "rev-vdW-DF2 relaxation of a slab in our DFT code, 5 runs (156 atoms): 99 to 364 s each on 16 vCPUs (AMD EPYC, Intel Xeon).", "rev-vdW-DF2 single point on a slab in our DFT code, with a search for lower electronic states, 3 runs (156 to 184 atoms): 100 to 318 s each on 16 vCPUs (AMD EPYC, Intel Xeon).", "a search for a fragment's poses with the learned potential PET-MAD (154 atoms): 1,726 s on 16 vCPUs (AMD EPYC).", "a search for a step's saddles with the learned potential PET-MAD, 2 runs (154 to 184 atoms): 1,851 to 3,751 s each on 16 vCPUs (AMD EPYC, Intel Xeon).", "a search for a fragment's poses among spectators with the learned potential PET-MAD (184 atoms): 2,382 s on 16 vCPUs (Intel Xeon).", "rev-vdW-DF2 search for a saddle and its ends in our DFT code, with the learned potential PET-MAD choosing the steps (184 atoms): 2,908 s on 16 vCPUs (Intel Xeon).", "r²SCAN+rVV10 single point on a slab in our DFT code, with a search for lower electronic states, 2 runs (156 to 184 atoms): 223 to 485 s each on 16 vCPUs (AMD EPYC, Intel Xeon).", "optB88-vdW single point on a slab in our DFT code, with a search for lower electronic states, 2 runs (156 to 184 atoms): 80 to 89 s each on 16 vCPUs (AMD EPYC).", "RPBE single point on a slab in our DFT code, with a search for lower electronic states, 2 runs (156 to 184 atoms): 76 to 139 s each on 16 vCPUs (AMD EPYC, Intel Xeon).", "rev-vdW-DF2 force constants of an adsorbate by finite differences in our DFT code, 5 runs (184 atoms): 781 to 1,870 s each on 16 vCPUs (AMD EPYC, Intel Xeon)."]}